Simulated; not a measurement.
{"formula": "Ti2V2Ni", "space_group": "I4/mmm", "property": "magnetocrystalline anisotropy and orbital moments", "method": {"name": "r²SCAN with spin–orbit coupling, in the projected form, by second variation, summed by tetrahedra", "program": "dft", "known_error": "On 20 ferromagnetic metals in our tests, given their measured structures and orders, it had the measured easy direction for 16 and the anisotropy constant within a factor of two for 10, but another order can reverse its sign. r²SCAN has no unique form for spins that can tilt. On 60 random magnets with small cells, in the DFT code but with smearing, older PAW data and coarser k-meshes, the spin–orbit part in its multicollinear form, which we trust less, differed from the projected form's by a median of 21%, and had the other sign for 6. In the projected form, second variation came within 10% of self-consistent runs for 56 of the 58 of those that had both."}, "notes": ["In the calculated order, spins are opposed in half of the V–V pairs at 2.56 Å and in all at 3.05 Å. The real crystal's pattern can be another.", "The anisotropy is for 0 K, and includes the dipolar energy. We haven't tested the orbital moments against measurements."], "caution": "The crystal's structure or ground state is in some doubt; see the notes after the results.", "structure": {"cell": {"a": 3.049, "c": 15.095}, "sites": [["Ti", "4e", 0, 0, 0.4016], ["V", "4e", 0, 0, 0.2044], ["Ni", "2a", 0, 0, 0]], "relaxed_in": "r²SCAN", "starting_structure": "a calculated one from the Alexandria database"}, "values": {"anisotropy_constant_MJ_per_m3": 0.016, "anisotropy_energy_meV_per_magnetic_atom": 0.0034, "easy_axis": "c", "hard_axis": "[110]", "direction_is_clear_of_the_k_point_error": true, "orbital_moments_μB": {"spins along c": {"V": -0.009}, "spins along [1 −1 0]": {"V": -0.009}}}, "ground_state": {"method": "r²SCAN", "program": "dft", "energy_above_hull_meV_per_atom": null, "magnetic_order": "antiferromagnetic", "kind_of_order_is_decided_in_this_method": false}, "notes_on_the_results": {"notes": ["Spin–orbit coupling is added to the collinear state by second variation. In r²SCAN the spin moments within atomic spheres are Ti ±0.15, V ±0.77 μB.", "The easiest direction is c. Spins along [1 −1 0] cost 0.0034 meV per magnetic atom more, and along [110], the hardest, 0.0039. The barrier between the first two is K = 0.0156 MJ/m³, to within about 0.0015 from the k-points and how they are summed. The order has less symmetry than the crystal, and this is for the domain whose spins are reversed by the shortest step along [1 −1 1] and kept by that along [111].", "In meV per magnetic atom, the energy along [1 −1 0] less that along c is made of +0.0040 from spin–orbit coupling in second variation with smearing, −0.0002 from removing the smearing and −0.0004 from the dipolar fields between the atoms (without a sample's shape). Half the change in each element's spin–orbit energy is Ti +0.0039, V −0.0007, Ni +0.0008. That splits what two elements cause together equally between them, and would add up to the first part if second order were exact.", "Orbital moments are means over a site's atoms, projected on orthogonalised (Löwdin) atomic orbitals, in second variation, and positive where parallel to the atom's spin.", "The dipolar part is summed over the spin density of the run without spin–orbit coupling. It leaves out each atom's field on itself, taking an atom to be all the points that lie nearest to it. With touching spheres as the atoms, it would be −0.0002 meV per magnetic atom, in place of −0.0004.", "In its projected form, r²SCAN sees the spin density only along the direction that is being tested, so a tilt of the spins away from that direction has no exchange field.", "The finest k-mesh has 2,304 points. The directions' energies are summed on it by tetrahedra, which have no smearing but converge more slowly with the k-mesh. The density, the spin and orbital moments and the elements' shares have a Gaussian smearing of 0.1 eV. The PAW data and the cutoff, of 528 eV, are the defaults of the DFT code.", "The remaining notes are on the crystal's structure and ground state.", "The magnetic order is undecided, since the lowest states are too close to rank with confidence. DFT often gives a metal weak moments that the real one lacks, so this one's may not be real.", "In its magnetic order, a distortion strains the crystal by up to 1.0%, which is averaged out in the structure that is given.", "The energy above the hull isn't given."]}, "run_times": {"this_property": ["r²SCAN single point (10 atoms, 288 k-points, spin-polarised): 64 s on 4 vCPUs (Intel Xeon).", "NumPy and SciPy, dipolar sum over the spin density: 9 s on 4 vCPUs (Intel Xeon).", "r²SCAN single point with force-theorem magnetic anisotropy, continued from the converged state (10 atoms, 288 k-points, 2,304-point k-mesh for the non-self-consistent bands, spin-polarised): 6.8 min on 4 vCPUs (Intel Xeon).", "Together these used 32 vCPU-minutes."]}}